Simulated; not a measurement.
{"formula": "Rb2Co2PtS4", "space_group": "Fmmm", "property": "magnetic ordering temperature, exchange couplings and magnons", "method": {"name": "r²SCAN fit to collinear orders' energies, with a classical Monte Carlo", "program": "The DFT code and UppASD 6.0.2", "known_error": "On insulators in our tests, it came within a quarter of the measured ordering temperature for 8 of 17, and was mostly too high."}, "notes": ["These values belong to the calculated collinear order, which may well not be the real one, and another order would have others.", "The couplings are from the energies of collinear orders, with the relaxed crystal held. 14 runs were made, in cells of up to 18 atoms. The k-meshes have 54 to 125 points.", "The Curie–Weiss temperature is much rougher than an ordering temperature, and can have the wrong sign where couplings compete.", "A coupling's neighbours are the number of such pairs that an atom of its first site has, on average.", "With the same couplings, quantum spins S would have mean-field and Curie–Weiss temperatures (S + 1)/S times as large as these classical ones.", "The values leave out spin–orbit coupling.", "The remaining notes are on the crystal's structure and ground state.", "r²SCAN's large moments can open a gap in a chalcogenide or pnictide of Fe, Co or Ni that is really a metal, as FeSe is, though a real gap may also be over twice as wide.", "r²SCAN can choose the wrong magnetic order, or give one to a crystal that really has none."], "caution": "Some of these results are doubtful; see the notes after them.", "structure": {"cell": {"a": 5.932, "b": 10.254, "c": 13.794}, "sites": [["Rb", "8i", 0, 0, 0.3384], ["Co", "8e", 0.25, 0.25, 0], ["Pt", "4a", 0, 0, 0], ["S", "16m", 0, 0.1758, 0.1087]], "relaxed_in": "r²SCAN", "starting_structure": "a calculated one from the Open Quantum Materials Database"}, "values": {"neel_temperature_K": 22, "mean_field_temperature_K": 96, "curie_weiss_temperature_K": -53, "model_keeps_the_order": true, "magnon_bandwidth_meV": 61, "fastest_magnon_speed_km_per_s": 23, "mean_spins_with_what_they_induce_μB": {"Co": 1.0}, "chief_couplings": [{"pair": "Co–Co", "distance_Å": 2.97, "neighbours": 2, "spins": "opposed", "J_meV": -10.1}, {"pair": "Co–Co", "distance_Å": 5.13, "neighbours": 2, "spins": "parallel", "J_meV": 1.1}, {"pair": "Co–Co", "distance_Å": 5.93, "neighbours": 2, "spins": "parallel", "J_meV": 1.7}, {"pair": "Co–Co", "distance_Å": 5.93, "neighbours": 2, "spins": "opposed", "J_meV": 1.3}, {"pair": "Co–Co", "distance_Å": 5.93, "neighbours": 2, "spins": "opposed", "J_meV": -0.7}]}, "ground_state": {"method": "r²SCAN", "program": "dft", "energy_above_hull_meV_per_atom": 46, "magnetic_order": "antiferromagnetic"}, "notes_on_the_results": {"notes": ["They are fitted to E = −Σ J e·e over pairs of unit vectors, so a positive J favours parallel spins. There are 6 couplings, out to 6.9 Å, which take in those of longer bonds. Of the couplings, 1 is too small to tell from none, and taken as none. The fit misses the energies by 0.33 meV per spin, where those energies span 23 meV per spin. So large a misfit could hide weak couplings that matter, so the results are rough.", "All of one atom's couplings add up to: Co +24.8 meV. In such a sum each counts as positive where it favours this order. In the model, parallel spins lie 19 meV per spin above this order, with the structure held.", "In the model this order is stable against every small turn, so no spiral, canting or other order lies lower.", "In one direction its order has next to no stiffness, since its layers or chains are hardly coupled or since couplings cancel, and a lone layer or chain of such spins never quite orders. So the Monte Carlo's figure is only an estimate: the temperature at which the order spreads across the finite sample that was simulated, or across one of its layers. Whether and where the real crystal orders would depend on its anisotropy and on quantum fluctuations, which are left out.", "The magnons are from linear spin-wave theory without anisotropy. The long waves' speed in the slowest direction couldn't be settled.", "The remaining notes are on the crystal's structure and ground state.", "Against the structure on which the magnetic orders were first compared, the lowest one's relaxation strains the crystal by up to 2.3%."]}, "run_times": {"this_property": ["r²SCAN single point, 5 runs (spin-polarised): from 8 s (9 atoms, 5×5×5 k-mesh) to 22 s (18 atoms, 54 k-points) on 4 vCPUs (AMD EPYC), summing to 76 s.", "r²SCAN single point, 9 runs (18 atoms, spin-polarised): from 9 s (75 k-points) to 30 s (60 k-points) on 16 vCPUs (AMD EPYC), summing to 2.4 min.", "UppASD, classical Heisenberg Monte Carlo temperature scan with the model's ground state and spin waves (4 spins and 20 couplings per cell, supercells of some thousands of spins): 21 s on 16 vCPUs (AMD EPYC).", "Together these used 49 vCPU-minutes."]}}